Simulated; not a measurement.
{"formula": "BiScO3", "space_group": "R3c", "property": "point defect", "of": {"defect": "Bi on Sc's site"}, "method": {"name": "r²SCAN supercell at one k-point, searched from several starting structures in PBEsol, corrected for its size, and set against HSE06's band edges", "program": "VASP 6.6.1, with our DFT code for the band edges and the permittivity, and pydefect 0.10.1 for the correction"}, "notes": ["Charges from +2 to −4 were calculated, in a supercell of 60 atoms whose images lie 10.0 Å apart. There, at one mean-value k-point, away from Γ, VASP relaxed 27 defect structures with PBEsol, and then, with r²SCAN, the best at each charge that the defect held. A relaxation stops, often at its first step in the second functional, once it is predicted to gain under 4 meV more in the first or 8 meV in the second, and that gain is counted. One that runs out of steps may have up to 50 meV left. The size correction (after Kumagai and Oba) uses a static permittivity of 26 to 40 by axis.", "Only the nearest neighbours are listed, so longer bonds may be left out. In such a compound of Bi, HSE06's gap may be too wide as well as too narrow, and the levels' depths err with it. The edges' error also passes into the formation energies of charged states, and of those with a shallow or localised carrier.", "The remaining notes are on the crystal's structure and ground state.", "With spin–orbit coupling a gap in r²SCAN is usually too narrow, so it needn't be nearer the real one than the gap without."], "caution": "Some of these results are doubtful; see the notes after them.", "structure": {"cell": {"a": 5.756, "c": 14.423}, "sites": [["Bi", "6a", 0, 0, 0], ["Sc", "6a", 0, 0, 0.2148], ["O", "18b", 0.1013, 0.359, 0.2772]], "relaxed_in": "r²SCAN", "starting_structure": "a calculated one from the Materials Project"}, "values": {"host_band_gap_eV": 4.29, "stable_charges": [2, 0], "further_charges_may_be_stable": true, "transition_levels": [{"charges": "+2/0", "above_valence_band_eV": 1.59, "below_conduction_band_eV": 2.69}], "formation_energy_with_fermi_level_at_valence_band_top_eV": {"+2": -2.38, "+1": -0.62, "0": 0.81}, "formation_energy_with_fermi_level_in_mid_gap_eV": 0.81, "growth_for_these_energies": {"favours_the_defect": "most", "chemical_potentials_from_elements_at_0_K_eV": {"Bi": -1.56, "Sc": -7.99}, "in_equilibrium_with": ["the phases into which the crystal would decompose, in its place", "solid Bi₂O₃ from the Materials Project", "solid Sc₂O₃ from the Materials Project"]}, "capture_of_a_carrier": {"charge_before": 2, "captures": "electron", "zero_phonon_line_eV": 2.53, "relaxation_energy_eV": 1.24, "mean_phonon_energy_meV": 73, "huang_rhys_factor": 16.9, "classical_barrier_to_nonradiative_capture_eV": 0.34, "emission_peak_if_radiative_eV": 1.29, "emission_width_at_300_K_eV": 0.75}}, "ground_state": {"method": "r²SCAN", "program": "our DFT code", "energy_above_hull_meV_per_atom": 27, "magnetic_order": "none"}, "notes_on_the_results": {"notes": ["Aligned by the mean electrostatic potential, HSE06's valence-band top lies 0.51 eV below r²SCAN's, and its conduction-band bottom 0.20 eV above r²SCAN's, whose gap is 3.58 eV with the supercell's settings. These values leave out spin–orbit coupling, which narrows the ground state's gap by 0.46 eV. Unless it is said below, a deep level stays put while those edges move, so its depth changes by that edge's shift.", "The level (+2/0) takes more than one electron at once (negative U), and there the charge +1 lies 0.17 eV higher.", "At a charge of +2, it has 6 O at 2.08 to 2.14 Å, where Sc had 6 O at 2.05 to 2.19 Å. At a charge of 0, it has 6 O at 2.29 to 2.33 Å, where Sc had 6 O at 2.05 to 2.19 Å. At a charge of −2, it has 6 O at 2.26 to 2.64 Å, where Sc had 6 O at 2.05 to 2.19 Å, and lies 0.4 Å off the site. At a charge of −4, it has 5 O at 2.28 to 2.77 Å, where Sc had 6 O at 2.05 to 2.19 Å (of which 1 O is now 2.98 Å away), and lies 0.6 Å off the site, and one O atom has moved 0.8 Å away from the defect's site.", "These energies put the crystal 27 meV per atom above its competing phases of other formulas, which is within the functional's error, so it is taken as level with them, which narrows the chemical potentials' range or fixes them.", "At a charge of +2 the defect can capture an electron from the conduction-band bottom, which frees 2.53 eV. The atoms then move, by 2.6 amu^½ Å in mass-weighted distance, and give 1.24 eV to phonons, so the emission peaks at 1.29 eV. Of that relaxation, 0.28 eV is the correction for the cell's size, mostly for the ions' polarisation beyond it. The motion and its forces are only those within the cell. By the forces that set off that motion, the phonons' mean energy is 73 meV, and so the Huang–Rhys factor is 17. That makes the band 0.71 eV wide at half its height in the cold, and 0.75 eV at 300 K. The two states' parabolas cross 0.34 eV up, which is the classical barrier to capture without light. Any error in HSE06's gap passes into these energies. This capture is at the level (+2/+1), 1.76 eV above the valence-band top and 2.53 eV below the conduction-band bottom. That isn't among the levels above, since the state at a charge of +1 misses being stable by 0.17 eV where it comes nearest. In that state, with one unpaired electron and 89% of the atoms' spin on six O and one Bi, it has 6 O at 2.19 to 2.25 Å, where Sc had 6 O at 2.05 to 2.19 Å. Stiff modes rule the phonons' mean energy, so the Huang–Rhys factor is a lower bound. The electron is taken from its band's edge, though by this method it first traps itself in this crystal, by 0.46 eV, which would lower the zero-phonon line by as much. In our tests in GaN, this method's emission peaks were 0.15 to 0.9 eV too low.", "At a charge of −2, but for the move of the conduction-band bottom to HSE06's, electrons are bound hardly more deeply than in the perfect crystal, if at all, and may lie on the host. So that charge isn't counted. At a charge of −4, but for the move of the conduction-band bottom to HSE06's, electrons are bound hardly more deeply than in the perfect crystal, if at all, and may lie on the host. So that charge isn't counted. Whether a charge more negative than 0 is stable isn't known, since that turns on an energy that this method can't give.", "These numbers aren't settled, and are only for information. With the Fermi level at the valence-band top, the formation energy came out at 4.66 eV at a charge of −1, 7.79 eV at −2, 11.73 eV at −3 and 15.25 eV at −4. Counted from the valence-band top, the runs put the level (0/−2) at 3.49 eV and the level (−2/−4) at 3.73 eV.", "O₂ is taken as no richer than at 1000 K and 1 bar, and all else is at 0 K. With the Fermi level less than 1.19 eV above the valence-band top its energy is below zero, so it would form until it had pushed the Fermi level back.", "Another form of this crystal is 2 meV per atom lower, so this one may be unstable to a distortion that this supercell can't hold.", "The remaining notes are on the crystal's structure and ground state.", "Without spin–orbit coupling, a wide gap in r²SCAN of an oxide of Bi is typically within about 10% of the measured edge of absorption."], "on_the_method": {"known_error": "This sort of defect wasn't checked systematically, but donors' levels deeper than 0.1 eV were 0.4 eV from measured ones on average, and anion vacancies' 0.6 eV; formation energies were 0.5 eV off for Schottky and Frenkel pairs, nearly all in halides, and a like calculation of neutral oxygen vacancies was 0.8 eV off."}}, "run_times": {"this_property": ["Our DFT code, r²SCAN single point (10 atoms, 4×4×4 k-mesh): 10 s on 4 vCPUs (Intel Xeon).", "Our DFT code, HSE06 single point with band energies (10 atoms, 50 k-points, bands at 4 k-points): 23 s on 16 vCPUs (AMD EPYC).", "Our DFT code, r²SCAN single point with band energies (10 atoms, 5×5×5 k-mesh, bands at 4 k-points): 6 s on 4 vCPUs (AMD EPYC 9R45).", "Our DFT code, r²SCAN DFPT Γ-point phonons, permittivity and Born charges with their ground state (10 atoms, 4×4×4 k-mesh, further k-points of its own for the field's response): 18 s on 16 vCPUs (AMD EPYC).", "pydefect, finite-size charge corrections, 30 runs: 2 to 3 s each on 4 vCPUs, summing to 62 s.", "Its runs, timed or not, include those on the perfect crystal, and any on an element, but not those behind its hull of competing phases."]}}